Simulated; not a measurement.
{"formula": "CaY2Te4", "space_group": "Cmcm", "property": "relaxed structure and formation energy", "method": {"name": "r²SCAN+rVV10", "program": "dft"}, "notes": ["A learned potential took the relaxation's first steps, and DFT finished it. No distortion of lower symmetry was looked for, except any that an order of spins or orbitals brings, so the crystal may be unstable against one.", "The values with spin–orbit coupling rest on a further run, with no atom moved. All the others leave it out.", "The hull is built from a list of measured and predicted phases of these elements, in the same method. Most of those were relaxed by a learned potential and then loosely by DFT, which in a few left the potential's cell as it was.", "In our tests the cohesive energies of 22 transition metals missed by 0.4 eV per atom on average, and a compound carries its elements' errors in proportion.", "A label such as Te1 counts that element's sites, in the structure's order.", "The formation energy is relative to fcc Ca, hcp Y (ferromagnetic in r²SCAN+rVV10, unlike the real metal; the moments lower that metal by about 40 meV per Y atom) and trigonal Te.", "Without spin–orbit coupling, a narrow gap in r²SCAN+rVV10 of a compound of Sb, Te, Hg or Tl can be too wide as well as too narrow.", "With spin–orbit coupling a gap in r²SCAN+rVV10 is usually too narrow, so it needn't be nearer the real one than the gap without."], "caution": "Some of these results are doubtful; see the notes after them.", "structure": {"cell": {"a": 4.323, "b": 14.258, "c": 15.008}, "sites": [["Ca", "4c", 0, 0.1148, 0.25], ["Y", "8f", 0, 0.3653, 0.0699], ["Te", "4a", 0, 0, 0], ["Te", "4c", 0, 0.4572, 0.25], ["Te", "8f", 0, 0.276, 0.6194]], "relaxed_in": "r²SCAN+rVV10", "before_relaxation": {"source": "a calculated one from the Alexandria database", "space_group": "Cmcm", "cell": {"a": 4.349, "b": 14.344, "c": 15.137}, "sites": [["Ca", "4c", 0, 0.1145, 0.25], ["Y", "8f", 0, 0.3653, 0.0698], ["Te", "4a", 0, 0, 0], ["Te", "4c", 0, 0.4571, 0.25], ["Te", "8f", 0, 0.2759, 0.6192]]}}, "values": {"formation_energy_eV_per_atom": -1.717, "energy_above_hull_meV_per_atom": 37, "cohesive_energy_eV_per_atom": 4.7, "band_gap_eV": 0.69, "gap_is_direct": false, "least_direct_gap_eV": 1.17, "density_g_per_cm3": 5.23, "volume_Å3_per_atom": 33.04, "magnetic_order": "none", "formation_energy_with_spin_orbit_eV_per_atom": -1.708, "band_gap_with_spin_orbit_eV": 0.5, "least_direct_gap_with_spin_orbit_eV": 1.02, "dimensions_of_bonding": 3, "is_polar": false, "nearest_neighbours_Å": {"Y–Te": 3.0, "Ca–Te": 3.12}, "neighbours": {"Ca": "6 Te (2 at 3.12 and 4 at 3.31 Å) [CaTe₆ trigonal prism]", "Y": "6 Te at 3.00 to 3.11 Å [YTe₆ octahedron, angles 87 to 94°]", "Te1": "4 Y at 3.08 Å", "Te2": "2 Y at 3.00 Å and 2 Ca at 3.12 Å", "Te3": "3 Y (2 at 3.05 and 1 at 3.11 Å) and 2 Ca at 3.31 Å"}, "lowest_mixture_of_other_formulas": [{"formula": "Y2Te3", "space_group": "Fddd", "share_of_atoms": 0.714, "formation_energy_eV_per_atom": -1.685, "structure_is_from": "the Materials Project"}, {"formula": "CaTe", "space_group": "Fm-3m", "share_of_atoms": 0.286, "formation_energy_eV_per_atom": -1.927, "structure_is_from": "the Materials Project"}], "energy_above_that_mixture_meV_per_atom": 37}, "notes_on_the_results": {"notes": ["With a gap as narrow as this crystal's, r²SCAN+rVV10 can put the wrong valley lowest, as it does in Ge.", "Through its 6 Te, Ca shares faces with 2 Ca, edges with 2 Y, and corners with 12 Y. Through its 6 Te, Y shares edges with 1 Ca and 5 Y, and corners with 6 Ca and 3 Y (Y–Te–Y 128 to 180°).", "Another structure of this formula, one from the Materials Project in space group P2/m, lies 24 meV per atom below the crystal. That structure has a formation energy of −1.741 eV per atom and 34.2 Å³ per atom, and is listed with 7 atoms in its primitive cell. On its own mesh of k-points, that structure's gap is 0.9 eV in r²SCAN+rVV10 (a full calculation, which looks between those k-points, may find it up to 1 eV narrower, or closed).", "No moments survive from a start with parallel spins.", "The band gap is indirect, from Γ to the zone-boundary point k = (0, 1, 0). The least direct gap lies at a point near k = (0, 0.56, 0). Here k is in the reciprocal axes of the conventional cell."], "on_the_method": {"known_error": "On compounds with a large volume per atom in our tests, it missed measured formation enthalpies by 0.06 eV per atom and volumes by 1.7% on average. Its competing phases and elements may have used any of our builds. Put on one zero, their energies agreed within 0.13 meV per atom in nine of ten, but about one magnetic run in fifty ended in another state."}}, "run_times": {"relaxation_and_ground_state": ["The learned potential PET-MAD, first guess at the structure, which DFT may not use (14 atoms): 14 s on 4 vCPUs (AMD EPYC).", "r²SCAN+rVV10 single point, 2 runs (14 atoms, 24 k-points): 15 s and 23 s (spin-polarised) on 4 vCPUs.", "r²SCAN+rVV10 single point (14 atoms, 96 k-points): 12 s on 16 vCPUs (AMD EPYC).", "r²SCAN+rVV10 relaxation (14 atoms, 48 k-points, 5 steps): 11 s on 16 vCPUs (AMD EPYC).", "r²SCAN+rVV10 single point with band energies, 2 runs (14 atoms, 54 k-points): 8 s (bands at 15 k-points) and 17 s (bands at 84 k-points) on 16 vCPUs (AMD EPYC).", "r²SCAN+rVV10+SOC single point with band energies, 2 runs (14 atoms, 24 k-points): 19 s (bands at 12 k-points) and 22 s (with a search for the band edges over many further k-points) on 16 vCPUs (AMD EPYC).", "Together these used 27 vCPU-minutes."]}}